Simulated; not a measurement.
{"formula": "Ba5SrO6", "space_group": "C2/m", "property": "point defect", "of": {"defect": "Ba on Sr's site"}, "method": {"name": "HSE06 supercell at one k-point, with the atoms held where r²SCAN left them after a search in PBEsol, and corrected for its size", "program": "VASP 6.6.1, with our DFT code for the band gap and the permittivities, and pydefect 0.10.1 for the correction", "known_error": "This sort of defect wasn't checked systematically, but donors' levels deeper than 0.1 eV were 0.3 eV from measured ones on average, and anion vacancies' 0.5 eV."}, "notes": ["Charges from +2 to −2 were calculated, in a supercell of 48 atoms whose images lie 10.3 Å apart. There, at one mean-value k-point, away from Γ, VASP relaxed 16 defect structures with PBEsol, and then, with r²SCAN, the best at each charge that the defect held. A relaxation stops, often at its first step in the second functional, once it is predicted to gain under 4 meV more in the first or 8 meV in the second, and that gain is counted. One that runs out of steps may have up to 50 meV left. The size correction (after Kumagai and Oba) uses a static permittivity of 47 to 50 by axis.", "VASP then ran HSE06 on one of the defect's structures and on the perfect cell, with the atoms held. Those are the states that were stable in r²SCAN or might become so, and the hybrid hasn't tested any other charge. The valence-band top is the perfect cell's highest level, moved by r²SCAN's step from its k-point to the true top, and the gap of 3.5 eV is HSE06's by our DFT code.", "An electron that might trap itself beside it wasn't sought. Only the nearest neighbours are listed, so longer bonds may be left out.", "The remaining notes are on the crystal's structure and ground state.", "The gap in r²SCAN is typically 20 to 30% too narrow, by our tests."], "caution": "Some of these results are doubtful; see the notes after them.", "values": {"host_band_gap_eV": 3.48, "stable_charges": [0], "transition_levels": []}, "structure": {"cell": {"a": 6.717, "b": 11.636, "c": 6.706, "beta": 109.49}, "sites": [["Ba", "2a", 0, 0, 0], ["Ba", "4g", 0, 0.3355, 0], ["Ba", "4h", 0, 0.1672, 0.5], ["Sr", "2d", 0, 0.5, 0.5], ["O", "4i", 0.2611, 0, 0.7452], ["O", "8j", 0.2415, 0.3398, 0.7439]], "relaxed_in": "r²SCAN", "starting_structure": "a calculated one from the Alexandria database"}, "ground_state": {"method": "r²SCAN", "program": "our DFT code", "energy_above_hull_meV_per_atom": 13, "magnetic_order": "none"}, "notes_on_the_results": {"notes": ["The defect is neutral at every Fermi level, with no level found in the gap. No positive state was found to be stable in the gap. No negative state was found to be stable in the gap.", "Counting from the valence-band top, the study from r²SCAN's energies, in the same gap, has no level in the gap.", "At a charge of 0, it has 6 O at 2.75 Å, where Sr had 6 O at 2.65 Å.", "HSE06 often makes so wide a gap too narrow, by a few tenths of an eV or, in the widest, by over 2 eV, so levels may lie further from one edge or both than is given, and one just inside the true gap may be missed."]}, "run_times": {"this_property": ["Our DFT code, r²SCAN single point (12 atoms, 36 k-points): 8 s on 4 vCPUs (Intel Xeon 6975P-C).", "Our DFT code, HSE06 single point with band energies (12 atoms, 36 k-points, bands at 1 k-point): 40 s on 16 vCPUs (AMD EPYC).", "Our DFT code, r²SCAN single point with band energies (12 atoms, 100 k-points, bands at 4 k-points): 15 s on 4 vCPUs (Intel Xeon Platinum 8124M).", "Our DFT code, r²SCAN DFPT Γ-point phonons, permittivity and Born charges with their ground state (12 atoms, 4×4×4 k-mesh, further k-points of its own for the field's response): 95 s on 4 vCPUs (Intel Xeon 6975P-C).", "pydefect, finite-size charge corrections, 14 runs: 2 to 3 s each on 4 vCPUs (AMD EPYC), summing to 29 s.", "Its runs, timed or not, include those on the perfect crystal, and the semilocal search for the defect's structures."]}}